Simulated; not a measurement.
{"formula": "WPt8", "space_group": "I4/mmm", "property": "electric field gradients and quadrupole couplings", "method": {"name": "r²SCAN", "program": "dft", "known_error": "These runs use's own PAW data, which differ from the ground state's."}, "notes": ["The gradients are for atoms at rest. Vzz is the tensor's principal value of largest size. A site's number counts its element's sites in the structure's order.", "Spin–orbit coupling is left out, which can move the gradients at and beside W and Pt. In our tests it moved some heavy elements' by next to nothing, and Bi's in Bi₂Se₃ by over half."], "caution": "Some of these results are doubtful; see the notes after them.", "structure": {"cell": {"a": 8.383, "c": 3.912}, "sites": [["W", "2a", 0, 0, 0], ["Pt", "8h", 0.3392, 0.3392, 0], ["Pt", "8i", 0.3284, 0, 0]], "relaxed_in": "r²SCAN", "starting_structure": "a calculated one, made by putting other elements into a structure from the Materials Project or the Crystallography Open Database and relaxing it with the learned potential PET-OMat"}, "values": {"sites": {"W": {"Vzz_1e21_V_per_m2": -3.77, "asymmetry": 0.0}, "Pt1": {"Vzz_1e21_V_per_m2": -8.23, "asymmetry": 0.43, "Vzz_axis": "at right angles to c"}, "Pt2": {"Vzz_1e21_V_per_m2": 7.2, "asymmetry": 0.08, "Vzz_axis": "at right angles to c (along its bonds to Pt and W)"}}}, "ground_state": {"method": "r²SCAN", "program": "dft", "energy_above_hull_meV_per_atom": 0, "magnetic_order": "none"}, "notes_on_the_results": {"notes": ["By Löwdin's projections in the DFT code, Pt1's d orbitals hold 8.93 electrons, and dxy + dx²−y² − (dxz + dyz)/2 − dz² is −0.04, with z along the axis of Vzz; Pt2's d orbitals hold 8.95 electrons, and dxy + dx²−y² − (dxz + dyz)/2 − dz² is +0.08, with z along the axis of Vzz. These counts move charge from anions to cations, so they compare only between sites with like neighbours, and to about 0.03 electron. A positive imbalance makes Vzz more positive, but uneven p orbitals, which aren't counted, often outweigh it.", "The gradient at Pt1 and Pt2 is what is left of large parts that cancel.", "At W, a coarser mesh of k-points may change the gradient by up to a quarter, or by 0.04 × 10²¹ V/m² where it is small.", "We haven't compared a gradient at W, Pt1 and Pt2 with measurement, so the known error doesn't cover it."]}, "run_times": {"this_property": ["r²SCAN single point with electric field gradients (9 atoms, 3,000 k-points): 53 s on 4 vCPUs (Intel Xeon).", "r²SCAN single point with electric field gradients on a coarser k-mesh as a check (9 atoms, 1,440 k-points): 48 s on 4 vCPUs (Intel Xeon).", "r²SCAN single point (9 atoms, 648 k-points): 24 s on 4 vCPUs (AMD EPYC).", "Together these used 8.3 vCPU-minutes."]}}